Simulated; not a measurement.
{"formula": "UFe5Si3", "space_group": "P4/mmm", "property": "electric field gradients and quadrupole couplings", "method": {"name": "r²SCAN", "program": "dft", "known_error": "In our tests on 74 crystals, none a known magnet or with a U, 83 quadrupole couplings lay typically 10% from the measured ones, but small ones can be far off, and in four salts with nearly degenerate d orbitals Fe's Mössbauer splittings were mostly 1.6 to 3 times too large."}, "notes": ["The gradients are for atoms at rest. Vzz is the tensor's principal value of largest size. A site's number counts its element's sites in the structure's order.", "Spin–orbit coupling is left out, which can move the gradients at and beside U. In our tests it moved some heavy elements' by next to nothing, and Bi's in Bi₂Se₃ by over half.", "The gradients are those of the magnetic state, whose order, uneven filling of the orbitals or slight distortion can give a site a gradient or an asymmetry that the structure's symmetry forbids. Where it makes a site's atoms differ, the largest is given.", "The remaining notes are on the crystal's structure and ground state.", "r²SCAN puts the magnetic metals Cr, Fe and Co too low in energy beside many of their compounds, so one that has been made can seem unstable, most of all where that element is among its competing phases.", "A partly filled 5f shell has several states in r²SCAN, and a calculation can end in one that is up to 0.1 eV per atom above the lowest, with another gap and another ranking of the magnetic orders. In our tests, r²SCAN's volumes for metals with moments on uranium ran from 4% too small to 7% too large.", "DFT can miss strong correlation in the 5f bands of uranium, so the real states at the Fermi level may be quite different.", "r²SCAN can give a metal moments that are too large, or that the real one lacks, and can choose the wrong order."], "caution": "Some of these results are doubtful; see the notes after them.", "structure": {"cell": {"a": 3.948, "c": 7.805}, "sites": [["U", "1a", 0, 0, 0], ["Fe", "1d", 0.5, 0.5, 0.5], ["Fe", "4i", 0, 0.5, 0.3124], ["Si", "1b", 0, 0, 0.5], ["Si", "2h", 0.5, 0.5, 0.1517]], "relaxed_in": "r²SCAN", "starting_structure": "a calculated one from the Materials Project"}, "values": {"sites": {"U": {"Vzz_1e21_V_per_m2": null}, "Fe1": {"Vzz_1e21_V_per_m2": -1.0, "asymmetry": 0.0, "Vzz_axis": "along c (towards a neighbouring Si)"}, "Fe2": {"Vzz_1e21_V_per_m2": 3.6, "asymmetry": 0.38, "Vzz_axis": "at right angles to c"}, "Si1": {"Vzz_1e21_V_per_m2": -0.6, "asymmetry": 0.0}, "Si2": {"Vzz_1e21_V_per_m2": 2.3, "asymmetry": 0.0}}}, "ground_state": {"method": "r²SCAN", "program": "dft", "energy_above_hull_meV_per_atom": 18, "magnetic_order": "ferrimagnetic"}, "notes_on_the_results": {"notes": ["In 10²¹ V/m², Vzz comes out as −12.4 (asymmetry 0.00) at U. That isn't given as a value, since the f shell may be partly filled, and this calculation can't be relied on for which of its orbitals are filled.", "By Löwdin's projections, Fe1's d orbitals hold 6.76 electrons, and dxy + dx²−y² − (dxz + dyz)/2 − dz² is −0.01, with z along the axis of Vzz; Fe2's d orbitals hold 6.86 electrons, and dxy + dx²−y² − (dxz + dyz)/2 − dz² is +0.08, with z along the axis of Vzz. These counts move charge from anions to cations, so they compare only between sites with like neighbours, and to about 0.03 electron. A positive imbalance makes Vzz more positive, but uneven p orbitals, which aren't counted, often outweigh it.", "At Si1 and Si2, a coarser mesh of k-points may change the gradient by up to a quarter, or by 0.04 × 10²¹ V/m² where it is small.", "The remaining notes are on the crystal's structure and ground state.", "The ground state's moments on uranium are the spins alone, without the orbital moments that spin–orbit coupling brings. The real moments on uranium, and their order, may be quite different, and in many such metals they vanish."]}, "run_times": {"this_property": ["r²SCAN single point with electric field gradients, 2 runs (9 atoms, spin-polarised): 2.9 min (1,536 k-points) and 4.4 min (3,150 k-points) on 4 vCPUs (Intel Xeon).", "r²SCAN single point (9 atoms, 810 k-points, spin-polarised): 67 s on 4 vCPUs (Intel Xeon).", "Together these used 33 vCPU-minutes."]}}